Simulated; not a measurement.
{"material": "amorphous Al₂Sn₂O₇ on AlGaAs₂", "family": "amorphous insulators on silicon, germanium and other cubic channels", "design": {"channel": "AlGaAs2", "host": "Sn", "guest": "Al", "share": 0.5, "nitrogen": 0}, "what": "band alignment of amorphous Al₂Sn₂O₇ and AlGaAs₂(001), as the mean of 10 stacks", "method": "A stack is periodic, with two abrupt interfaces on AlGaAs₂(001), and has no native oxide, interlayer, hydrogen or fixed charge. Both of the channel's faces end in Al and Ga. The insulator has just enough extra anions to take the electrons of the faces' cut bonds. The channel is an unstrained, ordered cell of eight atoms, and not a random alloy. The insulator was melted and quenched between the faces by the learned potential PET-MAD, with every mass set to 25 u, under restraints that keep the channel whole, its back bonds free of anions, the anions apart and the film unpolarised. Then r²SCAN relaxed it for up to about eight steps at one k-point, with the channel's inner planes held, and lined up the two sides by the potentials at their atoms. The insulator's edges are medians over 6 cells of the glass alone, which PET-MAD quenched and r²SCAN relaxed. They are from PBE0 with 1/ε∞ of exact exchange, in one snapshot of PET-MAD's zero-point and 300 K vibrations. The channel's edges are HSE06's at r²SCAN's lattice, with the valence edge raised as spin–orbit coupling raises r²SCAN's. The code is our DFT code, but for the channel's lattice and spin–orbit shift and the glass's ε∞, which are VASP's. The optical permittivity is from r²SCAN in VASP.", "check_against_measurements": {"summary": "This method failed its check, against internal photoemission from one group on 12 channels and photoemission from seven groups on silicon. Between channels, a change in the insulator's conduction edge over the channel's valence edge was 0.68 eV off (root mean square), where 0.5 was allowed and predicting no change gives 0.70. A change of insulator was 0.69 eV off for electrons, against 0.64, and 0.87 for holes, against 0.92. Without silica, both were about twice as far off as predicting no change. Against internal photoemission, the conduction edges of insulators other than silica lay 0.5 eV too low on silicon, on average, and 0.5 eV too high on germanium. Barriers for holes were 0.7 eV too high on average, and Al₂O₃'s and HfO₂'s on silicon 0.9 to 2.3 eV too high. Nine of the alloy channels weren't compared, SiGe among them. The channel's gap, which the barrier for electrons subtracts, is unchecked, as are the density, the permittivity and the bonds.", "properties": {}}, "caveats": ["The potential feels no long-range field, and it sets where the ions near the interface end up, and so the interface's dipole. Melting eight pairs again in r²SCAN moved their mean barriers by up to 0.7 eV, and the standard errors leave that out.", "A stack has a gap if r²SCAN gives it over 0.3 eV at its one k-point. The others are averaged in, and the mean is unsound if they are the majority.", "By our own rule, a cell is partly crystallised if its cations' strongest Bragg peak is over half a perfect crystal's. Glassy ones have 0.15 to 0.4 of it, and some lie between.", "The hybrid's gaps of these glasses can miss those of real films by about 2 eV either way. Silica's is 9.9 eV against a measured 8.9 (Afanas'ev and Stesmans, 2000)."], "percent_of_stacks_with_a_gap": 0.0, "channel_gap_ev": 1.736, "values": {"electron_barrier_ev": null, "hole_barrier_ev": null, "insulator_gap_ev": 4.338, "density_g_cm3": 4.814, "optical_permittivity": 3.376}, "standard_errors_of_sampling": {"electron_barrier_ev": 0.14, "hole_barrier_ev": 0.13, "insulator_gap_ev": 0.077, "density_g_cm3": 0.051, "optical_permittivity": 0.026}, "standard_deviation_between_stacks_ev": 0.386, "with_the_glass_edges_from": {"r2scan": {"electron_barrier_ev": null, "hole_barrier_ev": null}, "hse06": {"electron_barrier_ev": null, "hole_barrier_ev": null}, "dielectric_dependent_pbe0_at_rest": {"electron_barrier_ev": null, "hole_barrier_ev": null}}, "partly_crystallised_but_counted_with_the_rest": {"stacks": "0 of 10", "cells_of_the_glass": "0 of 6"}, "definitions": "The barrier for holes is the channel's valence edge less the insulator's, and that for electrons is the insulator's conduction edge less the channel's. By our own rule, the glass's valence edge passes over one filled level for every 20 anions, which in oxides usually puts it 0.2 to 0.7 eV under the highest, and with nitrogen can put it further. Its conduction edge passes over up to as many empty levels that are spread over fewer than ten atoms.", "notes_on_the_results": {"why_null": "Most of this design's stacks have no gap, so charge can cross their interfaces and pin the line-up. The mean barriers are left null, as are those of each stack with no gap."}, "run_times": ["r²SCAN and HSE06 on the channel's crystal in our DFT code (8 atoms): 41 s on 16 vCPUs (AMD EPYC).", "melt, quench and vibrations of the glass with PET-MAD, 6 runs (121 atoms): 2,527 to 3,013 s each on 4 vCPUs (AMD EPYC).", "r²SCAN relaxation of the glass in our DFT code, 6 runs (121 atoms): 102 to 208 s each on 16 vCPUs (AMD EPYC, Intel Xeon).", "levels of the glass in our DFT code, once with HSE06 and twice with dielectric-dependent PBE0, 6 runs (121 atoms): 276 to 430 s each on 16 vCPUs (AMD EPYC, Intel Xeon).", "melt and quench of the insulator on the channel with PET-MAD, 10 runs (243 atoms): 783 to 2,420 s each on 16 vCPUs (AMD EPYC, Intel Xeon).", "r²SCAN relaxation of the stack in our DFT code, 10 runs (243 atoms): 183 to 547 s each on 16 vCPUs (AMD EPYC, Intel Xeon)."]}